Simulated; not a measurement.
{"formula": "Ba2Bi2CuMgF14", "space_group": "C2/c", "property": "orbital make-up of the electronic states", "method": {"name": "r²SCAN+U (U = 3 eV on Cu), with Löwdin's projections of the states", "program": "our DFT code", "known_error": "In our tests on eleven compounds of Cr to Ni, VASP's U, which acts on other orbitals than our DFT code's, gave the d states 1 to 9 points more of the valence edge, in one made the lowest empty state another band's, and moved the d states' centre up by up to 0.4 eV and the anion's p down by up to 0.6 in the five where those were compared, while another choice of orbitals often changes a share by 10 to 60% of itself."}, "notes": ["Our DFT code projects the states on free atoms' orbitals, made orthogonal by Löwdin's method, and our own script averages over energy, so counts and shares are approximate.", "A shell's centre is the mean energy of the middle 80% of its filled states, over all its element's atoms, and its marks are the means around their 10% and 90% points. Its count includes its share of the bonds, so a formally empty shell has one too.", "What a shell has below the lowest energy that is counted, as in the 2s bands of N, O and F, is left out, so its count can be short.", "Energies are from the valence-band top, and states are counted down to −12 eV, or −17 for Ba 5p and Bi 6s. A shell may have gaps between its marks, so its centre is a mean and needn't be a level. Weight in a distant band can pull a mark far out, and the centre too.", "The U lowers the filled states of the shell that it acts on and raises the empty ones, so these figures depend on its size.", "The shares of the highest filled and the lowest empty state are means over any states that are degenerate with them. Those within 0.3 eV can differ, since a flatter band nearby can outweigh that state.", "The rest of the states lies in shells that aren't named, such as most elements' outer s, or in no orbital, as between the atoms. Most metals' empty p shells aren't projected on, so their neighbours' counts and shares take in part of that weight.", "The empty d shell of Ba is projected on for the shares, and not for the counts.", "The d shell of Ba is wide enough to take in part of the neighbours' states, so its weight in the filled states can be too high.", "These states are calculated without spin–orbit coupling, which would split Ba 5p and Bi 6p.", "The remaining notes are on the crystal's structure and ground state.", "In our tests on five chlorides and bromides, the gap in r²SCAN with a U was up to 1.5 eV too narrow. We have tested no fluoride, whose gap may be several eV too narrow.", "r²SCAN+U can choose the wrong magnetic order, or give one to a crystal that really has none.", "Where Cu is beyond divalent, the gap and the moments can be false: r²SCAN with a U gave both to LaCuO₃, whose films are paramagnetic metals (Wang et al., arXiv:2504.07369, 2025)."], "caution": "The crystal's structure or ground state is in some doubt; see the notes after the results.", "structure": {"cell": {"a": 14.325, "b": 5.152, "c": 16.393, "beta": 91.51}, "sites": [["Ba", "8f", 0.1821, 0.4189, 0.3687], ["Bi", "8f", 0.1062, 0.4585, 0.1206], ["Cu", "4a", 0, 0, 0], ["Mg", "4e", 0, 0.9478, 0.25], ["F", "8f", 0.0185, 0.3273, 0.8272], ["F", "8f", 0.0295, 0.1412, 0.395], ["F", "8f", 0.0718, 0.3126, 0.9828], ["F", "8f", 0.1025, 0.1785, 0.2365], ["F", "8f", 0.1399, 0.1751, 0.5565], ["F", "8f", 0.1764, 0.3223, 0.7204], ["F", "8f", 0.2432, 0.1059, 0.9012]], "relaxed_in": "r²SCAN+U (U = 3 eV on Cu)", "starting_structure": "a calculated one from the Materials Project"}, "values": {"filled_shells": {"Ba 5p": {"electrons_per_atom": 6.0, "centre_eV": -9.67, "lower_mark_eV": -9.8, "upper_mark_eV": -8.7}, "Bi 6s": {"electrons_per_atom": 1.9, "centre_eV": -6.91, "lower_mark_eV": -8.7, "upper_mark_eV": -0.1}, "Bi 6p": {"electrons_per_atom": 1.0, "centre_eV": -3.86, "lower_mark_eV": -4.5, "upper_mark_eV": -2.4}, "Cu 3d": {"electrons_per_atom": 9.1, "centre_eV": -2.75, "lower_mark_eV": -5.0, "upper_mark_eV": -0.8}, "F 2p": {"electrons_per_atom": 5.7, "centre_eV": -2.58, "lower_mark_eV": -4.2, "upper_mark_eV": -1.3}}, "shares_within_0.3_eV_of_the_valence_band_top_percent": {"F 2p": 71, "Bi 6s": 23, "Cu 3d": 3, "Bi 6p": 1, "the rest": 2}, "shares_within_0.3_eV_of_the_conduction_band_bottom_percent": {"Cu 3d": 77, "F 2p": 18, "Ba 5d": 1, "Bi 6p": 1, "the rest": 3}, "shares_of_the_highest_filled_state_percent": {"F 2p": 69, "Bi 6s": 22, "Cu 3d": 7, "Bi 6p": 1, "the rest": 1}, "shares_of_the_lowest_empty_state_percent": {"Cu 3d": 77, "F 2p": 18, "Ba 5d": 1, "Bi 6p": 1, "the rest": 3}, "other_spins_edge_below_the_valence_band_top_eV": 0.03, "other_spins_edge_above_the_conduction_band_bottom_eV": 2.42, "top_and_bottom_have_opposite_spins": false}, "ground_state": {"method": "r²SCAN+U", "program": "our DFT code", "energy_above_hull_meV_per_atom": 64, "magnetic_order": "ferromagnetic", "kind_of_order_is_decided_in_this_method": false}, "notes_on_the_results": {"notes": ["The highest energy at which Ba 5p holds most of the states is −9.49 eV, and the next band begins 0.70 eV above that.", "The remaining notes are on the crystal's structure and ground state.", "The magnetic order is undecided, since the lowest states are too close to rank with confidence.", "The electrons with a U may settle in several states, and this is the lowest that a search found in this cell."]}, "run_times": {"this_property": ["Our DFT code, r²SCAN+U single point with density of states, 2 runs (40 atoms, 75 k-points, 576-point k-mesh for the density of states, spin-polarised): 6.4 to 7.0 min each on 16 vCPUs (AMD EPYC).", "Of these, the runs added for the analysis of the shells (methods run: r²SCAN+U) used 1.9 vCPU-hours.", "Of these, the runs added for the analysis of the band edges (methods run: r²SCAN+U) used 1.7 vCPU-hours.", "A calculation may also rest on runs that weren't added for it."]}}